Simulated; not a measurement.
{"formula": "Ca3Mg2In9", "space_group": "Immm", "property": "Bader charges", "method": {"name": "r²SCAN, with Bader's analysis of the density", "program": "our DFT code", "known_error": "In our tests on over 100 crystals, our DFT code's and VASP's mean charges of an element differed by 0.01 e in the median, and by about 0.3 e at most, in perchlorates, where our DFT code's match a calculation with all the electrons."}, "notes": ["Sites are numbered by element in the order of the structure's list, and are given only where an element's atoms differ by 0.05 e or more.", "A Bader charge is not an oxidation state: in a salt it's usually smaller, and in an alloy it also counts how the atoms share the space.", "Our own script averages the atoms' charges, and gives any maximum of the density on a bond between two like atoms of a non-metal or metalloid to those atoms.", "Electrons between the atoms, as in an electride, count as an atom's unless the density has a maximum there."], "values": {"mean_charges_e": {"Ca": 1.37, "Mg": 1.42, "In": -0.77}, "charges_of_unlike_sites_e": {"In1": -1.23, "In2": -0.64, "In3": -0.79}, "mean_basin_volumes_Å3": {"Ca": 16.2, "Mg": 8.5, "In": 33.2}}, "structure": {"cell": {"a": 4.702, "b": 10.96, "c": 14.155}, "sites": [["Ca", "2a", 0, 0, 0], ["Ca", "4i", 0, 0, 0.2953], ["Mg", "4h", 0, 0.1798, 0.5], ["In", "2d", 0.5, 0, 0.5], ["In", "8l", 0, 0.2897, 0.1478], ["In", "8l", 0, 0.3693, 0.3516]], "relaxed_in": "r²SCAN", "starting_structure": "a calculated one from the Alexandria database"}, "ground_state": {"method": "r²SCAN", "program": "our DFT code", "energy_above_hull_meV_per_atom": 36, "magnetic_order": "none"}, "run_times": {"this_property": ["Our DFT code, r²SCAN single point with Bader charges (14 atoms, 288 k-points): 12 s on 16 vCPUs (AMD EPYC)."]}}